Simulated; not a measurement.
{"material": "amorphous Ti₀.₇Ga₀.₃O₁.₃₅N₀.₃₄ on 4H-SiC", "family": "amorphous insulators on GaN and silicon carbide", "design": {"channel": "4H-SiC", "host": "Ti", "guest": "Ga", "share": 0.3, "nitrogen": 0.2}, "what": "band alignment of amorphous Ti₀.₇Ga₀.₃O₁.₃₅N₀.₃₄ on 4H-SiC(0001)", "method": "The line-up is the mean of 10 stacks in r²SCAN, and the insulator's edges are the median of 6 vibrating cells in dielectric-dependent PBE0. All were quenched with the learned potential PET-MAD. The channel's edges are HSE06's, with spin–orbit coupling. The code is our DFT code, but for the channel's lattice and spin–orbit shift and the permittivity, which are VASP's. The interfaces are abrupt, with no interlayer. A stack has a gap if r²SCAN gives it over 0.3 eV at its one k-point. The others are averaged in, and the barriers are unsound if they are the majority. The optical permittivity is from r²SCAN in VASP.", "check_against_measurements": {"summary": "Barriers for holes were compared with 18 photoemission values from three groups, mostly of simple oxides on GaN. A change of insulator within one group's values was 0.63 eV off, against 1.03 eV for predicting no change, but among the metal oxides alone it was hardly better than predicting no change. Barriers for electrons failed the same check (1.6 eV off, no better than no change), and oxynitrides, the interface's own dipole and the other properties are unchecked.", "properties": {"barrier for holes": {"bar": "missed, with an error in a change of 0.63 eV, where 0.5 was allowed and predicting no change gives 1.03", "least_change_taken_as_resolved": "0.65 eV"}}, "failed": {"barrier for electrons": "an error in a change of 1.63 eV, against a bar of 0.50 and 1.60 for predicting no change"}}, "known_limit": "Against 12 measured cases on GaN and SiC, ten of this method's conduction edges were within about 0.8 eV, as often high as low. MgO's was about 3 eV too low, and that of an oxide of Al and Ti 1.5 eV too high. So a change in the barrier for electrons between insulators was no better than predicting none.", "caveats": ["By our own rule, a cell is partly crystallised if its cations' strongest Bragg peak is over half a perfect crystal's. Glassy ones have 0.15 to 0.4 of it, and some lie between.", "The hybrid's gaps of these glasses can miss those of real films by about 2 eV either way. Silica's is 9.9 eV against a measured 8.9 (Afanas'ev and Stesmans, 2000), and MgO's barriers on GaN are 2.3 eV for holes and 0.1 for electrons, against a measured 1.2 and 2.8 (Supardan and colleagues, 2019)."], "percent_of_stacks_with_a_gap": 100.0, "channel_gap_ev": 3.137, "values": {"electron_barrier_ev": -0.404, "hole_barrier_ev": 1.18, "insulator_gap_ev": 3.913}, "standard_errors_of_sampling": {"electron_barrier_ev": 0.088, "hole_barrier_ev": 0.119, "insulator_gap_ev": 0.16}, "partly_crystallised_but_counted_with_the_rest": {"stacks": "1 of 10", "cells_of_the_glass": "0 of 6"}, "definitions": "The barrier for holes is the channel's valence edge less the insulator's, and that for electrons is the insulator's conduction edge less the channel's. By our own rule, the glass's valence edge passes over one filled level for every 20 anions, which in oxides usually puts it 0.2 to 0.7 eV under the highest, and with nitrogen can put it further. Its conduction edge passes over up to as many empty levels that are spread over fewer than ten atoms.", "run_times": ["r²SCAN and HSE06 on the channel's crystal in our DFT code (8 atoms): 8 s on 16 vCPUs (Intel Xeon).", "melt, quench and vibrations of the glass with PET-MAD, 6 runs (110 atoms): 1,100 to 2,588 s each on 4 vCPUs (AMD EPYC, Intel Xeon).", "r²SCAN relaxation of the glass in our DFT code, 6 runs (110 atoms): 147 to 599 s each on 16 vCPUs (Intel Xeon).", "levels of the glass in our DFT code, once with HSE06 and twice with dielectric-dependent PBE0, 6 runs (110 atoms): 507 to 855 s each on 16 vCPUs (Intel Xeon).", "melt and quench of the insulator on the channel with PET-MAD, 10 runs (286 atoms): 1,445 to 2,382 s each on 16 vCPUs (AMD EPYC).", "r²SCAN relaxation of the stack in our DFT code, 10 runs (382 atoms): 236 to 511 s each on 16 vCPUs (Intel Xeon)."]}